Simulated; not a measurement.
{"formula": "FeO", "space_group": "C2/m", "property": "the gap in a hybrid made for molecules, with unscreened exchange at long range", "method": {"name": "a long-range corrected hybrid, starting from the crystal as relaxed in r²SCAN+U (U = 2.5 eV on Fe)", "program": "dft", "settings": {"hybrid": "CAM-B3LYP"}, "run_in": "CAM-B3LYP", "as_run": ["The DFT code calculated the crystal as relaxed in r²SCAN+U, with no atom moved and in its magnetic order, in CAM-B3LYP, which has 19% exact exchange at short range and 65% at long range, with parameters fitted to molecules."], "in_general": "CAM-B3LYP (Yanai et al., 2004) and LC-ωPBE (Vydrov and Scuseria, 2006) lack a crystal's screening. Spin–orbit coupling and zero-point motion are left out. Allowing for those, in our tests CAM-B3LYP's gaps were 1 to 3 eV too wide in semiconductors and main-group oxides, and LC-ωPBE's 4 to 5, reaching 5 and 7 with partly filled d shells. CAM-B3LYP was within about 1 eV in alkali halides and alkaline-earth fluorides. The DFT code gives the levels and the moments. Our own scripts find the band edges, taking levels between the k-mesh's points from a like hybrid of shorter range.", "caveats": ["Real wüstite lacks some of its Fe. This is ideal FeO, starting from the slightly rhombohedral cell that was measured at 10 K."]}, "notes": ["The DFT code calculated the crystal as relaxed in r²SCAN+U, with no atom moved and in its magnetic order, in CAM-B3LYP, which has 19% exact exchange at short range and 65% at long range, with parameters fitted to molecules."], "values": {"band_gap_by_CAM-B3LYP_in_eV": 5.87}, "structure": {"cell": {"a": 5.113, "b": 3.202, "c": 3.185, "beta": 127.23}, "sites": [["Fe", "2a", 0, 0, 0], ["O", "2d", 0, 0.5, 0.5]], "relaxed_in": "r²SCAN+U (U = 2.5 eV on Fe)", "starting_structure": "a measured one from the Crystallography Open Database"}, "notes_on_the_results": {"notes": ["Band gap (CAM-B3LYP): 5.87 eV, indirect. The least direct gap is 6.29 eV. That is in the zone of the magnetic cell, which is twice as large as the crystal's primitive cell and folds its bands. r²SCAN+U's own gap is 1.77 eV, and its least direct gap is 2.14 eV.", "Moments in CAM-B3LYP: Fe 3.38 (3.37 before) μB, with a net moment of 0.00 μB per formula unit."]}, "run_times": {"this_calculation": ["CAM-B3LYP single point (4 atoms, 196 k-points, spin-polarised): 1.8 min on 16 vCPUs (Intel Xeon).", "The DFT code, double-range-separated hybrid single point with band energies (4 atoms, 196 k-points, bands at 3 k-points, spin-polarised): 1.8 min on 16 vCPUs (Intel Xeon).", "Together these used 58 vCPU-minutes."]}}